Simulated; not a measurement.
{"formula": "Gd2MgCrO6", "space_group": "P-1", "property": "band gap", "method": {"name": "HSE06, without phonons or spin–orbit coupling", "program": "dft", "known_error": "In our tests on 44 magnetic insulators of 3d metals, HSE06 missed the measured gap, mostly an edge of absorption, by 0.7 eV on average, and was usually too wide."}, "notes": ["Whether the gap is direct is judged in the zone of the magnetic cell, which is twice as large as the crystal's primitive cell and folds its bands.", "Excitations within a partly filled d shell can absorb light far below this gap.", "HSE06 with spin–orbit coupling isn't set up here for magnets.", "The remaining notes are on the crystal's structure and ground state.", "r²SCAN+U can choose the wrong magnetic order, or give one to a crystal that really has none."], "caution": "The crystal's structure or ground state is in some doubt; see the notes after the results.", "structure": {"cell": {"a": 5.345, "b": 5.385, "c": 5.399, "alpha": 119.4, "beta": 90.47, "gamma": 119.25}, "sites": [["Gd", "2i", 0.232, 0.4834, 0.7299], ["Mg", "1a", 0, 0, 0], ["Cr", "1f", 0.5, 0, 0.5], ["O", "2i", 0.198, 0.0002, 0.3187], ["O", "2i", 0.2023, 0.5088, 0.3125], ["O", "2i", 0.3638, 0.094, 0.8387]], "relaxed_in": "r²SCAN+U (U = 1 eV on Cr)", "starting_structure": "a calculated one from the Alexandria database"}, "values": {"band_gap_eV": 2.55, "gap_type": "indirect", "least_direct_gap_eV": 2.58, "band_gap_with_spin_orbit_eV": null, "sizes_of_the_largest_moments_within_atomic_spheres_μB": {"Gd": 6.87, "Cr": 1.67}}, "ground_state": {"method": "r²SCAN+U", "program": "dft", "energy_above_hull_meV_per_atom": 32, "band_gap_eV": 0.87, "magnetic_order": "antiferromagnetic", "kind_of_order_is_decided_in_this_method": false}, "notes_on_the_results": {"notes": ["The remaining notes are on the crystal's structure and ground state.", "The magnetic order is undecided, since the lowest states are too close to rank with confidence.", "The gap depends on the order: in r²SCAN+U and on the same k-points, another state, with a net moment of 16.0 μB per formula unit, has a gap that is 0.31 eV narrower."]}, "run_times": {"this_property": ["HSE06 single point (20 atoms, 32 k-points, spin-polarised): 87 s on 16 vCPUs (Intel Xeon)."]}}